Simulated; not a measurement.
{"formula": "Hf2VPd9", "space_group": "P4/mmm", "property": "magnetic moments under pressure", "method": {"name": "r²SCAN, from cells of slightly less and more volume with the shape and atoms relaxed, at 0 K", "program": "dft", "known_error": "In our tests of r²SCAN on three strongly magnetic metals, the net moment's fall with pressure was within 12% of the measured one in two of them, but three times too small in YFe₂, and in 29 crystals whose d ln m/d ln V was 1 or more, another meta-GGA found no magnetic order in half, and typically differed by a factor of two in the rest."}, "notes": ["The values leave out spin–orbit coupling.", "The remaining notes are on the crystal's structure and ground state.", "r²SCAN can give a metal moments that are too large, or that the real one lacks, and can choose the wrong order."], "caution": "Some of these results are doubtful; see the notes after them.", "values": {"log_moment_slope_with_log_volume": 0.99, "hydrostatic_bulk_modulus_GPa": 188}, "structure": {"cell": {"a": 3.955, "c": 11.839}, "sites": [["Hf", "2g", 0, 0, 0.3289], ["V", "1a", 0, 0, 0], ["Pd", "1c", 0.5, 0.5, 0], ["Pd", "2e", 0, 0.5, 0.5], ["Pd", "2h", 0.5, 0.5, 0.3322], ["Pd", "4i", 0, 0.5, 0.1635]], "relaxed_in": "r²SCAN", "starting_structure": "a calculated one from the Alexandria database"}, "ground_state": {"method": "r²SCAN", "program": "dft", "energy_above_hull_meV_per_atom": 0, "magnetic_order": "ferromagnetic", "kind_of_order_is_decided_in_this_method": false}, "notes_on_the_results": {"notes": ["With 2% less and more volume (steps of 0.02 in ln V), and the shape and atoms relaxed, in the same magnetic order, the pressure changes by +3.95 and −3.56 GPa, which is a bulk modulus of 188 GPa. Each 1% of volume changes a by 0.34% and c by 0.33%.", "The integral of the spin density's size, which is 0.20 μB per atom, changes by −1.95% when squeezed and by +2.02% when stretched, so d ln m/d ln V is 0.99. The net moment changes by −0.031 and +0.044 μB per formula unit.", "Its elastic constants didn't settle whether the structure is mechanically stable, and these results are for it with its symmetry kept.", "The remaining notes are on the crystal's structure and ground state.", "The magnetic order is undecided, since the lowest states are too close to rank with confidence."]}, "run_times": {"this_property": ["r²SCAN relaxation in a fixed cell, 5 runs (12 atoms, 486 k-points, spin-polarised): from 34 s (1 step) to 80 s (3 steps) on 16 vCPUs (Intel Xeon), summing to 4.2 min."]}}